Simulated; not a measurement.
{"formula": "Sr2ScWO6", "space_group": "P2_1/c", "property": "band gap", "method": {"name": "HSE06, without phonons or spin–orbit coupling", "program": "dft", "known_error": "In our one test on a magnet of a 4d or 5d metal HSE06's gap was about 2 eV wider than the measured one, and in 44 magnetic insulators of 3d metals it missed by 0.7 eV on average."}, "notes": ["Whether the gap is direct is judged in the zone of the magnetic cell, which is twice as large as the crystal's primitive cell and folds its bands.", "Spin–orbit coupling, which is left out, may change this gap.", "An atomic sphere holds only a third to three quarters of a 4d or 5d ion's spin.", "The remaining notes are on the crystal's structure and ground state.", "The gap in r²SCAN+U may be too narrow, but a U on Mo or W can also open a gap in a crystal that is really a metal.", "The magnetic orders were compared without spin–orbit coupling, which is strong on W, and can change which is lowest.", "r²SCAN+U can choose the wrong magnetic order, or give one to a crystal that really has none.", "A U can give moments to a compound with one d electron that really has none, as it does the metal SrVO₃, and VO₂, whose ions really pair."], "caution": "Some of these results are doubtful; see the notes after them.", "values": {"band_gap_eV": 1.09, "gap_type": "indirect", "least_direct_gap_eV": 1.15, "band_gap_with_spin_orbit_eV": null, "sizes_of_the_largest_moments_within_atomic_spheres_μB": {"W": 0.4}}, "structure": {"cell": {"a": 5.67, "b": 5.654, "c": 9.85, "beta": 124.75}, "sites": [["Sr", "4e", 0.2462, 0.0214, 0.7479], ["Sc", "2a", 0, 0, 0], ["W", "2d", 0.5, 0, 0.5], ["O", "4e", 0.1945, 0.2144, 0.4722], ["O", "4e", 0.268, 0.7323, 0.4734], ["O", "4e", 0.3064, 0.0082, 0.2546]], "relaxed_in": "r²SCAN+U (U = 3 eV on W)", "starting_structure": "a calculated one from the Alexandria database"}, "ground_state": {"method": "r²SCAN+U", "program": "dft", "energy_above_hull_meV_per_atom": 0, "band_gap_eV": 1.18, "band_gap_with_spin_orbit_eV": 1.16, "magnetic_order": "antiferromagnetic"}, "notes_on_the_results": {"notes": ["HSE06 can hold up moments and open a false gap in a compound of a 4d or 5d metal that is really a metal, as many ruthenates and molybdates are.", "HSE06 with spin–orbit coupling isn't set up here for magnets. The change that the coupling makes in r²SCAN+U would leave a gap of 1.07 eV, but what it does to this partly filled shell there needn't hold in HSE06.", "The remaining notes are on the crystal's structure and ground state.", "The crystal's relaxation began in space group P-1 with 20 atoms in the primitive cell, and ended within 0.03 Å of the higher symmetry of space group P2_1/c.", "The lowest calculated mixture of competing phases rests on the fitted energy of W, with which that metal's compounds are usually off by 0.1 eV for each of its atoms, and seldom by over 0.3. Alloys and other metal-rich compounds of W are left out in r²SCAN+U, and one of them might lower the mixture.", "Relaxing the crystal in its magnetic order failed or led to another order, so its structure is not its own minimum."]}, "run_times": {"this_property": ["HSE06 single point with band energies, 2 runs (40 atoms, 18 k-points, bands at 9 k-points, spin-polarised): 74 s to 1.8 min each on 32 vCPUs (AMD EPYC).", "PBEsol+U single point, 2 runs (40 atoms, 9 k-points, spin-polarised): 21 to 25 s each on 4 vCPUs (AMD EPYC).", "PBEsol+U search for the lowest filling of the orbitals (40 atoms, 9 k-points, spin-polarised, light settings): 2.5 min on 4 vCPUs (AMD EPYC).", "Together these used 1.8 vCPU-hours."]}}